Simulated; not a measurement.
{"material": "amorphous SiO₂/largely crystalline HfO₂ with an oxide layer of 50% Sc and 50% W", "family": "dipole layers between amorphous silica and largely crystalline hafnia", "design": {"dopant": "W", "codopant": "Sc", "share": 50}, "added_cations_1e14_per_cm2": {"Sc": 3.63, "W": 3.63}, "method": "Learned potentials made this structure. NEP89 quenched the two films, and PET-MAD relaxed them, and then, with every mass set to 25 u, melted the middle of the stack at 5000 K, held it at 3200 K for 4.5 ps, cooled it to 1400 K in 9 ps and then to 100 K, and relaxed it. r²SCAN at 500 eV (PAW, Γ point, dipole correction) then relaxed it for up to 12 steps, towards 0.12 eV/Å. Atoms tagged 0 stayed where the potentials put them, and those tagged 2 moved as one body. The undoped stacks' and crystalline oxides' values were calculated beforehand in the DFT code, with the same PAW files. A threshold shift is the vacuum step of a blank, which is the same stack with a layer of HfO₂, less this stack's.", "check_against_measurements": "This method missed its check: for six elements, differences between mean shifts were 0.32 V off, where 0.25 was allowed and predicting no change gives 0.44. That supports a large change's direction, and not its size. The other quantities are unchecked. Measured with Sc alone, in other stacks: −0.05 V for a whole film of its oxide, with fixed charge taken out (Adachi et al., ECS Transactions 11(4), 157, 2007). No measured shift was compared for W.", "limits": "There is no silicon channel, gate metal or fixed charge, and the layer was put at the interface by hand. The potentials have no explicit long-range electrostatics. PET-MAD's energies favour large dipoles more than r²SCAN's do, so it probably exaggerates differences between layers. The slab's free faces can set its gap. The melt's height is fixed by an assumed volume for each oxide, which the added thickness mostly repeats.", "note": "This is one small glass. Its step scatters from glass to glass by 0.6 to 1.2 V, depending on the layer, so only the mean of many is a prediction. A state's shares are as the DFT code divides it among the atoms, and another division would give other shares.", "zero_of_the_shifts": "The blank only adds HfO₂ to HfO₂, which should shift nothing, yet its vacuum step lies 0.26 ± 0.05 V from that of the stack with no layer, for an unknown cause. So the zero of these shifts is unsure by about that much, and those from the blank were mostly more negative than the measured ones. This layer's mean shift is negative from the blank and positive from the stack with no layer, so the calculation doesn't show which way it moves a threshold.", "threshold_shift_of_all_cells_V": {"mean": -0.121, "standard_error": 0.074, "cells": 128, "mean_from_the_stack_with_no_layer": 0.144}, "r2SCAN": {"vacuum_step_hafnia_less_silica_eV": -2.995, "slab_gap_eV": 2.904, "highest_filled_state_shares": {"O": 0.96, "Si": 0.04, "Hf": 0.0, "W": 0.0, "Sc": 0.0}, "lowest_empty_state_shares": {"O": 0.38, "Si": 0.0, "Hf": 0.03, "W": 0.54, "Sc": 0.05}, "threshold_shift_V": 1.067, "largest_force_left_eV_per_angstrom": 0.1, "dopants": {"Sc": {"effective_coordination_number": 4.67, "oxygen_bond_angstrom": 2.059, "share_of_its_oxygens_on_Si": 0.33, "share_of_its_oxygens_on_Hf": 0.33}, "W": {"effective_coordination_number": 4.42, "oxygen_bond_angstrom": 1.815, "share_of_its_oxygens_on_Si": 0.06, "share_of_its_oxygens_on_Hf": 0.41}}, "Si_O_Si_bridges": 45, "oxygens_on_one_Si": 6, "O_O_bonds": 0}, "structure_from_the_learned_potentials": {"cell_angstrom": [10.5, 10.5, 30.0], "elements": "O O O O Si O O Si Si Si O O Si O O O O Si Si O O O O O Si Si O Si O O O O O Si Si Si O Si Si Si Si O O O O O O Si O O O O O O O O O O Si Si Si O O Si O O Si O O O Si O O O O O Hf O O Hf O O O O Hf O O O O O O O Hf O Hf O Hf O O Hf O O Hf Hf Hf Hf O Hf Hf O O Hf O O Hf O O O O O O Hf Hf O Hf O O O O O Hf Hf Hf O O Hf O Hf O O Hf O O O W O O O O O O W Sc O W O O Sc Sc O Sc O O W O O O O O O", "tags": "10110100000110001001000101100101011111111000110110010101111011101001000121111222212212211111221112221112111221121212212121112112121222221221122211111111111111111111111111", "positions_angstrom": [[2.549, 7.016, 10.561], [8.428, 9.501, 7.496], [0.204, 5.806, 10.714], [2.848, 7.91, 13.245], [6.46, 1.243, 6.02], [1.13, 9.889, 13.522], [7.334, 5.438, 5.737], [0.918, 10.482, 6.534], [5.293, 10.36, 8.265], [8.407, 6.592, 6.195], [3.147, 2.494, 6.103], [10.11, 1.681, 11.288], [0.384, 9.637, 9.306], [2.041, 4.934, 6.073], [6.105, 4.55, 7.987], [6.341, 0.931, 7.612], [5.436, 10.384, 9.831], [0.314, 2.493, 8.347], [7.405, 8.448, 8.192], [2.169, 1.73, 12.117], [0.814, 1.424, 7.257], [8.409, 8.034, 5.365], [5.873, 8.886, 7.803], [4.794, 5.274, 10.104], [0.693, 5.272, 6.941], [7.435, 7.818, 11.285], [3.123, 0.713, 20.966], [3.574, 0.929, 6.148], [9.287, 2.164, 8.74], [5.204, 2.703, 9.762], [3.861, 0.274, 7.624], [6.772, 6.347, 11.413], [2.281, 0.068, 5.636], [1.201, 1.503, 10.88], [3.492, 7.472, 11.842], [9.497, 4.538, 14.368], [5.974, 3.787, 11.934], [1.134, 6.734, 9.744], [9.003, 1.352, 10.138], [1.37, 8.322, 13.714], [5.432, 9.969, 11.389], [7.872, 6.982, 7.688], [10.147, 10.115, 5.586], [5.003, 0.852, 5.35], [8.887, 7.524, 11.851], [1.437, 0.034, 10.161], [0.218, 3.897, 7.606], [6.046, 2.325, 11.119], [10.081, 3.006, 14.794], [9.927, 5.966, 6.17], [1.153, 6.205, 8.169], [0.319, 8.126, 9.794], [7.592, 0.254, 5.36], [4.23, 8.885, 11.445], [3.555, 4.084, 8.114], [9.424, 10.321, 9.684], [4.425, 6.223, 12.336], [7.544, 1.789, 10.7], [9.983, 6.354, 12.082], [6.264, 4.364, 6.355], [5.527, 5.346, 11.544], [1.333, 2.545, 9.608], [0.499, 7.213, 12.973], [4.898, 4.13, 9.027], [9.443, 5.0, 12.802], [6.743, 2.852, 5.905], [3.355, 4.049, 6.488], [6.695, 9.113, 11.985], [0.94, 9.397, 7.738], [4.732, 4.597, 5.8], [8.635, 9.6, 5.887], [7.499, 8.323, 9.767], [4.475, 9.526, 22.834], [0.48, 9.727, 18.578], [10.496, 5.601, 15.044], [5.351, 6.363, 19.672], [9.727, 4.257, 19.151], [7.244, 0.78, 24.594], [1.946, 9.524, 22.628], [0.704, 2.526, 24.217], [7.243, 7.782, 24.606], [8.402, 4.249, 21.026], [7.243, 4.275, 24.6], [4.8, 4.28, 24.643], [4.308, 0.627, 19.204], [4.8, 7.774, 24.645], [4.479, 2.528, 22.829], [2.95, 9.652, 18.865], [5.023, 0.924, 17.314], [7.938, 7.772, 20.83], [3.132, 4.233, 21.022], [7.704, 7.742, 17.486], [5.949, 2.527, 24.223], [9.722, 9.526, 22.837], [4.26, 4.45, 19.276], [1.308, 8.063, 15.336], [7.245, 2.515, 20.586], [4.802, 0.779, 24.645], [7.195, 6.035, 22.645], [5.947, 9.526, 24.226], [2.02, 4.357, 16.928], [2.993, 7.839, 20.891], [9.719, 0.89, 18.939], [0.698, 6.027, 24.219], [1.836, 2.536, 20.491], [1.62, 9.562, 20.499], [8.381, 2.565, 18.944], [3.36, 7.776, 23.114], [5.943, 6.027, 24.226], [0.269, 6.058, 18.831], [0.629, 4.287, 20.669], [8.608, 7.778, 23.128], [0.61, 2.544, 18.819], [7.193, 9.528, 22.641], [7.041, 5.857, 20.549], [4.478, 6.028, 22.826], [10.056, 4.28, 24.648], [8.392, 0.802, 21.006], [1.997, 7.78, 24.592], [5.414, 9.2, 19.504], [9.724, 6.03, 22.833], [1.544, 6.139, 20.526], [7.105, 9.681, 20.495], [2.392, 7.669, 17.532], [3.364, 4.278, 23.111], [4.925, 2.724, 15.311], [5.95, 4.01, 20.274], [1.95, 2.529, 22.628], [8.318, 5.853, 19.056], [1.997, 4.273, 24.585], [4.013, 7.744, 18.937], [3.365, 0.777, 23.112], [8.611, 4.279, 23.126], [10.057, 0.778, 24.646], [9.726, 2.53, 22.834], [0.702, 9.524, 24.218], [0.36, 7.908, 20.504], [8.614, 0.778, 23.123], [1.997, 0.774, 24.582], [3.425, 2.502, 19.113], [9.309, 7.698, 18.901], [1.947, 6.033, 22.632], [10.054, 7.775, 24.65], [7.199, 2.532, 22.639], [6.416, 7.904, 16.267], [6.698, 6.949, 14.886], [9.856, 4.147, 17.178], [4.229, 0.345, 14.386], [8.466, 9.68, 19.052], [2.366, 2.511, 15.257], [5.936, 1.02, 20.301], [5.463, 0.959, 15.532], [8.431, 2.763, 16.02], [3.559, 5.216, 14.784], [3.532, 3.926, 15.876], [4.896, 7.428, 17.113], [8.029, 4.366, 15.028], [0.738, 5.988, 16.702], [2.3, 0.912, 13.887], [10.218, 7.919, 17.105], [0.732, 2.677, 16.557], [2.926, 5.941, 19.107], [0.578, 0.798, 20.607], [1.32, 9.001, 16.994], [1.851, 0.018, 16.257], [4.649, 4.335, 17.32], [5.436, 1.035, 11.973], [6.183, 9.621, 15.74], [9.726, 1.311, 16.987], [7.144, 1.426, 15.149]]}, "structure_after_r2SCAN": {"cell_angstrom": [10.5, 10.5, 30.0], "elements": "O O O O Si O O Si Si Si O O Si O O O O Si Si O O O O O Si Si O Si O O O O O Si Si Si O Si Si Si Si O O O O O O Si O O O O O O O O O O Si Si Si O O Si O O Si O O O Si O O O O O Hf O O Hf O O O O Hf O O O O O O O Hf O Hf O Hf O O Hf O O Hf Hf Hf Hf O Hf Hf O O Hf O O Hf O O O O O O Hf Hf O Hf O O O O O Hf Hf Hf O O Hf O Hf O O Hf O O O W O O O O O O W Sc O W O O Sc Sc O Sc O O W O O O O O O", "tags": "10110100000110001001000101100101011111111000110110010101111011101001000121111222212212211111221112221112111221121212212121112112121222221221122211111111111111111111111111", "positions_angstrom": [[2.463, 7.035, 10.618], [8.428, 9.501, 7.496], [0.134, 5.762, 10.654], [2.687, 7.92, 13.304], [6.46, 1.243, 6.02], [0.835, 9.794, 13.396], [7.334, 5.438, 5.737], [0.918, 10.482, 6.534], [5.293, 10.36, 8.265], [8.407, 6.592, 6.195], [3.147, 2.494, 6.103], [10.07, 1.671, 11.279], [0.35, 9.628, 9.291], [2.041, 4.934, 6.073], [6.105, 4.55, 7.987], [6.341, 0.931, 7.612], [5.367, 10.342, 9.842], [0.314, 2.493, 8.347], [7.405, 8.448, 8.192], [2.069, 1.736, 12.131], [0.814, 1.424, 7.257], [8.409, 8.034, 5.365], [5.873, 8.886, 7.803], [4.753, 5.277, 10.107], [0.693, 5.272, 6.941], [7.387, 7.805, 11.286], [2.311, 0.764, 21.216], [3.574, 0.929, 6.148], [9.287, 2.164, 8.74], [5.187, 2.699, 9.763], [3.861, 0.274, 7.624], [6.655, 6.375, 11.465], [2.281, 0.068, 5.636], [1.152, 1.495, 10.849], [3.398, 7.474, 11.909], [9.052, 4.434, 14.246], [5.906, 3.788, 11.942], [1.087, 6.728, 9.737], [8.961, 1.347, 10.121], [1.149, 8.243, 13.645], [5.386, 9.959, 11.404], [7.872, 6.982, 7.688], [10.147, 10.115, 5.586], [5.003, 0.852, 5.35], [8.827, 7.441, 11.873], [1.399, 0.02, 10.166], [0.218, 3.897, 7.606], [6.006, 2.323, 11.128], [9.672, 2.983, 14.902], [9.927, 5.966, 6.17], [1.153, 6.205, 8.169], [0.267, 8.117, 9.79], [7.592, 0.254, 5.36], [4.183, 8.876, 11.559], [3.555, 4.084, 8.114], [9.393, 10.317, 9.68], [4.299, 6.187, 12.38], [7.507, 1.785, 10.703], [9.889, 6.226, 12.03], [6.264, 4.364, 6.355], [5.43, 5.344, 11.569], [1.325, 2.55, 9.614], [0.431, 6.98, 12.993], [4.898, 4.13, 9.027], [9.326, 4.84, 12.691], [6.743, 2.852, 5.905], [3.355, 4.049, 6.488], [6.674, 9.116, 11.979], [0.94, 9.397, 7.738], [4.732, 4.597, 5.8], [8.635, 9.6, 5.887], [7.492, 8.3, 9.772], [3.62, 9.509, 23.048], [-0.324, 9.514, 18.707], [9.713, 5.638, 15.082], [4.538, 6.349, 19.988], [8.927, 4.217, 19.31], [6.389, 0.763, 24.808], [1.091, 9.507, 22.842], [-0.151, 2.509, 24.43], [6.389, 7.765, 24.819], [7.616, 4.234, 21.232], [6.389, 4.258, 24.814], [3.946, 4.263, 24.856], [3.551, 0.62, 19.461], [3.945, 7.757, 24.859], [3.624, 2.511, 23.043], [2.225, 9.646, 19.278], [4.259, 0.751, 17.539], [7.179, 7.757, 21.054], [2.309, 4.26, 21.206], [6.97, 7.784, 17.747], [5.094, 2.51, 24.436], [8.867, 9.509, 23.051], [3.491, 4.468, 19.485], [0.836, 8.12, 15.282], [6.498, 2.482, 20.793], [3.947, 0.762, 24.859], [6.34, 6.018, 22.858], [5.092, 9.509, 24.44], [1.267, 4.247, 16.918], [2.18, 7.775, 21.131], [9.021, 0.833, 18.991], [-0.156, 6.01, 24.432], [1.054, 2.495, 20.653], [0.8, 9.51, 20.705], [7.693, 2.482, 19.188], [2.506, 7.759, 23.327], [5.088, 6.01, 24.44], [-0.479, 6.006, 18.978], [-0.184, 4.224, 20.824], [7.753, 7.761, 23.341], [-0.087, 2.505, 18.913], [6.339, 9.511, 22.854], [6.297, 5.856, 20.725], [3.623, 6.012, 23.04], [9.201, 4.263, 24.861], [7.59, 0.771, 21.271], [1.142, 7.763, 24.806], [4.685, 9.175, 19.718], [8.869, 6.013, 23.046], [0.77, 6.075, 20.698], [6.362, 9.658, 20.703], [1.71, 7.905, 17.694], [2.509, 4.261, 23.324], [4.387, 2.667, 15.66], [5.23, 3.979, 20.35], [1.096, 2.512, 22.842], [7.585, 5.846, 19.244], [1.142, 4.256, 24.799], [3.245, 7.77, 19.203], [2.511, 0.76, 23.325], [7.757, 4.262, 23.339], [9.202, 0.761, 24.859], [8.872, 2.513, 23.047], [-0.153, 9.507, 24.432], [-0.428, 7.836, 20.715], [7.759, 0.761, 23.336], [1.142, 0.758, 24.796], [2.677, 2.497, 19.322], [8.648, 7.748, 19.019], [1.093, 6.016, 22.846], [9.2, 7.758, 24.863], [6.344, 2.515, 22.853], [5.666, 7.788, 16.534], [6.0, 6.683, 15.286], [9.038, 4.096, 17.291], [3.696, 0.367, 14.505], [7.729, 9.692, 19.265], [1.86, 2.349, 15.402], [5.175, 0.998, 20.532], [4.832, 0.86, 15.791], [7.85, 2.77, 15.965], [3.005, 5.047, 14.837], [2.903, 3.845, 16.02], [4.172, 7.329, 17.421], [7.517, 4.123, 14.644], [-0.196, 5.693, 16.849], [1.845, 0.914, 13.838], [9.479, 7.756, 17.102], [0.165, 2.427, 16.638], [2.134, 5.959, 19.242], [-0.211, 0.76, 20.71], [0.491, 8.893, 16.911], [0.884, 0.094, 16.549], [3.864, 4.369, 17.529], [5.395, 1.026, 11.983], [5.428, 9.46, 15.881], [8.99, 1.289, 17.072], [6.535, 1.269, 15.49]]}, "run_times": ["melt and quench of 2 cells with the learned potential PET-MAD, 64 runs (170 atoms): 4,254 to 5,451 s each on 4 vCPUs (AMD EPYC).", "r²SCAN relaxation, 128 runs (170 atoms): 150 to 1,060 s each on 16 vCPUs (AMD EPYC, Intel Xeon).", "HSE06 single point, 4 runs (170 atoms): 448 to 1,343 s each on 16 vCPUs (AMD EPYC, Intel Xeon)."]}